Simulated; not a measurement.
{"formula": "Lu2CdS4", "space_group": "Fd-3m", "property": "band gap under pressure", "method": {"name": "r²SCAN, from cells of slightly less and more volume with the shape and atoms relaxed, at 0 K", "program": "dft", "known_error": "In our tests of r²SCAN on nine mostly stiff crystals without moments, the gap's dE/d ln V was on average 1.0 eV from the measured one and its dE/dP 7 meV per GPa, though a soft crystal's error per GPa can be many times that."}, "notes": ["The remaining notes are on the crystal's structure and ground state.", "The gap in r²SCAN is typically 20 to 30% too narrow, by our tests."], "caution": "The crystal's structure or ground state is in some doubt; see the notes after the results.", "structure": {"origin_choice": 2, "cell": {"a": 11.061}, "sites": [["Lu", "16c", 0, 0, 0], ["Cd", "8b", 0.375, 0.375, 0.375], ["S", "32e", 0.2418, 0.2418, 0.2418]], "relaxed_in": "r²SCAN", "starting_structure": "a measured one from the Crystallography Open Database"}, "values": {"gap_slope_with_pressure_meV_per_GPa": -18.1, "gap_slope_with_log_volume_eV": 1.3, "least_direct_gap_slope_with_log_volume_eV": 1.3, "hydrostatic_bulk_modulus_GPa": 71.6}, "ground_state": {"method": "r²SCAN", "program": "dft", "energy_above_hull_meV_per_atom": 0, "band_gap_eV": 1.56, "magnetic_order": "none"}, "notes_on_the_results": {"notes": ["With 2% less and more volume (steps of 0.02 in ln V), and the shape and atoms relaxed, the pressure changes by +1.49 and −1.37 GPa, which is a bulk modulus of 71.6 GPa.", "The r²SCAN gap changes by −29 meV when squeezed and by +23 meV when stretched, so dE/d ln V is 1.30 eV and dE/dP is −18.1 meV per GPa.", "The gap stays direct, so the least direct gap has nearly the same slope.", "The remaining notes are on the crystal's structure and ground state.", "Learned potentials relaxed some other structures of this formula and put them higher, and DFT didn't calculate them, so one may still be lower."]}, "run_times": {"this_property": ["r²SCAN relaxation in a fixed cell, 3 runs (14 atoms, 5×5×5 k-mesh): from 8 s (1 step) to 13 s (3 steps) on 16 vCPUs (AMD EPYC), summing to 31 s.", "r²SCAN single point with band energies, 3 runs (14 atoms, 3×3×3 k-mesh, bands at 8 k-points): 14 to 15 s each on 4 vCPUs (AMD EPYC), summing to 44 s.", "Together these used 11 vCPU-minutes."]}}